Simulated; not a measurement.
{"film": "amorphous In–Ga–Zn oxide (In:Ga:Zn = 2:1:1)", "defect": "one H in an oxygen vacancy", "method": "Plane-wave PAW DFT in VASP 6.6.1, with the potentials In_d, Ga_d_GW, Zn, O and H, at 450 eV, in a periodic amorphous cell of about 72 metal atoms, made self-consistent at the one k-point (¼, ¼, ¼). Each run begins with a rough one in PBEsol, which in a charged cell gives a BRMIX warning, as it starts from neutral atoms. Every run is a single point at a structure that r²SCAN relaxed in our DFT code, in a cell that a learned potential had quenched. A defect's structure is a minimum from a search about one site. It needn't be the lowest there, nor its charge the stable one. The cell has one defect for about 100 O, and a uniform background cancels any charge. Its O are matched to the perfect film's by the least movement, which also names any vacant site, and a distance from the defect is from the nearest of that site and its H. r²SCAN and LAK are meta-GGAs, and HSE06 is a screened hybrid. A quadrupole coupling, as NMR sees it, is C_Q = eQV_zz/h, where V_zz is the largest principal value in size of the electric field gradient at the nucleus, with the atoms at rest and no spin. η is that tensor's asymmetry, from 0 to 1, and near 1 the sign of C_Q means little. Q is 2.85783 for ²H, −25.58 for ¹⁷O, 772 for ¹¹⁵In, 107 for ⁷¹Ga and 122 for ⁶⁷Zn, in mb (Pyykkö, Mol. Phys. 116, 1328, 2018), the last good to 8%. The cores are frozen, so their polarisation is left out. The atoms described are any H, any hydroxyl's O, the nearest metal to any H on metal and, where electrons are trapped, the nearby metal or pair of metals whose spheres gain most s electrons in r²SCAN. Beside an H, those must also match the metals that hold the electrons in our DFT code. If that leaves no O or no metal, the most changed one is added, which is that within 4 Å whose 1s level the defect moves most, up or down. In, Ga and Zn count as bonded to O within 2.65, 2.35 and 2.5 Å, and to H within 2.45, 2.2 and 2.25, and H to O within 1.3.", "film's_making": "The film is modelled by 8 cubic, periodic and stoichiometric cells of 171 atoms, with no surface and no hydrogen of their own. A learned potential cooled each from a melt, at 10 K/ps from 1,900 to 700 K, at no pressure. r²SCAN relaxed the cells to zero pressure, though a cube keeps a shear stress of about 1 GPa, and aged them: it put a vacancy (neutral, and +2) or a proton at each O, or a hydride beside each metal atom, relaxed, undid that and relaxed again, and kept any form that was over 0.04 eV lower with no O–O or metal–metal bond. A wider search can still find lower ones. A sputtered or ALD film isn't made so, and its structure may differ.", "known_errors": "Against PySCF's r²SCAN with all electrons in 11 small molecules, the gradients at In, Ga and Zn were on average 10 to 12% too small with the usual potentials, and 2 to 4% with semicore ones, which free the next s and p shells. With either they were about 4% too small at O, and 3% too large at H. In four cells of amorphous InGaZnO₄, semicore potentials raised In's by 10%, Ga's by 9% and Zn's by 4%. No value here is corrected for that. In five defects' cells with the usual potentials, a cutoff of 600 eV or four k-points moved an element's in r²SCAN by under 1% on average. No larger cell was tried, and no second code has repeated a film.", "lab_check": "Against seven measured couplings of Zn, Ga and O in crystalline oxides and hydroxides, r²SCAN's median miss was 20%, which misses our bar of 15%, LAK's 20% and HSE06's 18%. r²SCAN's were 20 to 26% too small at three Ga, 43% at the one Zn, and up to 17% too large at three O. With semicore potentials, which we tried afterwards, its median miss was 18%. We found none at In or H, or in a film.", "series": "Quadrupole couplings: single H atoms in oxygen vacancies in amorphous In–Ga–Zn oxide (In:Ga:Zn = 2:1:1)", "cell": {"name": "cell 2, site 107", "atoms_with_no_defect": "In36 Ga18 Zn18 O99", "side_Å": 13.01, "film's_density_g/cm³": 6.1}, "charge": "−1", "hydrogen_is": "H on metal", "metals_about_the_vacant_site_in_the_perfect_film": "In3Zn", "atoms_within_4_Å_of_the_defect_or_described_below,_by_their_numbers_in_this_cell,_xyz_in_Å": "the vacant site: 1.88 2.86 0.35; H 170: 0.00 0.00 0.00; Ga 40: 3.01 2.31 -0.65; Zn 57: 0.87 -0.42 -1.35; In 5: 1.72 1.73 1.59; In 31: -0.21 -1.13 1.41; O 167: -0.29 2.27 0.61; In 10: 0.11 4.27 1.08; O 120: 1.71 5.09 -0.72; In 6: -2.12 1.50 0.11; O 98: 0.93 3.27 2.80; O 148: -1.83 0.72 -1.88; O 100: 0.86 -2.32 -1.29; O 92: 1.02 0.04 2.71; O 125: 2.76 0.32 -1.03; Zn 61: 2.82 4.10 2.92; O 118: -1.86 -0.33 2.38; O 88: 2.88 2.91 -2.52; O 80: 3.34 2.21 2.97; O 106: 0.80 0.60 -2.96; O 91: -1.39 -2.71 0.78; O 89: 4.85 2.31 -0.55; O 77: 1.53 5.66 1.97; O 155: 1.43 -2.47 1.71; O 136: -3.41 -0.25 -0.01; O 123: 4.23 4.96 1.73; Ga 53: -0.75 1.59 -3.07; In 28: 3.07 6.20 0.55; O 134: -0.44 3.29 -2.37; In 14: 1.33 4.30 -2.96; In 1: -0.93 -3.43 -1.20; Ga 48: -3.21 -0.54 -1.91; O 131: -0.88 5.56 -0.33; Ga 44: 2.55 -1.29 2.75", "about_this_form": ["A wider search in r²SCAN has since found a lower form at this site and charge.", "Its H is bonded as at charge +1, and metals nearby trap the two further electrons. Except in Ga-rich films with no In, such forms nearly always lie over their site's form at +1 in HSE06, even with the Fermi level at the conduction edge."], "nuclei": [{"nucleus": "²H of atom 170", "is": "an H on metal", "neighbours_(and_how_many_O_each_metal_has)": "Zn at 1.66 Å (3 O), In at 1.82 Å (4 O); nearest O at 2.37 and 2.72 Å", "C_Q_MHz": {"r²SCAN": 0.063, "LAK": 0.064, "HSE06": 0.065}, "η": {"r²SCAN": 0.44, "LAK": 0.45, "HSE06": 0.43}}, {"nucleus": "¹⁷O of atom 167", "is": "the most changed O within 4 Å", "neighbours_(and_how_many_O_each_metal_has)": "In at 2.05 Å (5 O), In at 2.09 Å (6 O), In at 2.29 Å (4 O)", "from_the_defect_Å": 2.26, "in_the_perfect_film": "Zn at 1.94 Å (4 O), In at 2.12 Å (6 O), In at 2.14 Å (6 O), In at 2.19 Å (6 O)", "moved_from_there_Å": 1.86, "in_the_perfect_film_in_r²SCAN": {"C_Q_MHz": -1.65, "η": 0.32}, "C_Q_MHz": {"r²SCAN": 5.58, "LAK": 5.12, "HSE06": 5.92}, "η": {"r²SCAN": 0.6, "LAK": 0.62, "HSE06": 0.62}}, {"nucleus": "⁶⁷Zn of atom 57", "is": "the nearest metal to an H on metal", "neighbours": "O at 1.89, 1.91 and 2.06 Å; H at 1.66 Å; nearest metal In at 2.88 Å", "from_the_defect_Å": 1.66, "in_the_perfect_film": "O at 1.89, 1.92, 1.94 and 2.13 Å; nearest metal In at 2.90 Å", "moved_from_there_Å": 0.28, "in_the_perfect_film_in_r²SCAN": {"C_Q_MHz": 29.3, "η": 0.82}, "C_Q_MHz": {"r²SCAN": -24.7, "LAK": -24.7, "HSE06": -25.7}, "η": {"r²SCAN": 0.7, "LAK": 0.73, "HSE06": 0.69}}, {"nucleus": "⁷¹Ga of atom 40", "is": "a metal with a share of the trapped electrons", "neighbours": "O at 1.84, 1.96 and 2.04 Å; nearest metal In at 2.66 Å", "from_the_defect_Å": 1.62, "in_the_perfect_film": "O at 1.80, 1.81, 1.87 and 1.96 Å; nearest metal In at 3.08 Å", "moved_from_there_Å": 0.34, "s_electrons_gained_in_r²SCAN": 0.13, "in_the_perfect_film_in_r²SCAN": {"C_Q_MHz": 21.2, "η": 0.85}, "C_Q_MHz": {"r²SCAN": -25.3, "LAK": -26.9, "HSE06": -26.5}, "η": {"r²SCAN": 0.78, "LAK": 0.74, "HSE06": 0.78}}, {"nucleus": "¹¹⁵In of atom 5", "is": "a metal with a share of the trapped electrons", "neighbours": "O at 2.12, 2.15, 2.18 and 2.29 Å; nearest metal Ga at 2.66 Å", "from_the_defect_Å": 1.68, "in_the_perfect_film": "O at 2.09, 2.10, 2.11, 2.19, 2.19 and 2.61 Å; nearest metal Ga at 3.15 Å", "moved_from_there_Å": 0.45, "s_electrons_gained_in_r²SCAN": 0.1, "in_the_perfect_film_in_r²SCAN": {"C_Q_MHz": 157, "η": 0.25}, "C_Q_MHz": {"r²SCAN": -205, "LAK": -220, "HSE06": -223}, "η": {"r²SCAN": 0.52, "LAK": 0.47, "HSE06": 0.52}}], "other_atoms_within_4_Å": {"columns": "the atom (and its neighbours), its distance from the defect in Å, C_Q in MHz in the perfect film in r²SCAN, the same here in r²SCAN, LAK and HSE06, and η here in r²SCAN", "rows": ["In 31 (4 O and 1 H, was 6 O) 1.82 274 -140 -136 -149 0.65", "In 10 (6 O, was 7 O) 2.37 -121 175 175 185 0.56", "O 120 (In3Ga) 2.48 4.49 3.49 3.31 3.63 0.47", "In 6 (5 O, was 6 O) 2.60 143 -188 -188 -203 0.97", "O 98 (In2Zn2, was In2Zn) 2.66 2.53 -2.99 -2.86 -3.05 0.19", "O 148 (InGa2) 2.72 4.56 4.72 4.38 4.95 0.57", "O 100 (In2Zn, was In3Zn) 2.78 3.77 4.78 4.40 4.94 0.34", "O 92 (In3Ga) 2.90 2.32 2.54 2.47 2.60 0.49", "O 125 (In2GaZn) 2.97 -2.44 1.70 1.68 -1.77 0.98", "Zn 61 (5 O, was 4 O) 3.00 -19.0 -10.0 -10.2 -10.2 0.78", "O 118 (In3, was In4) 3.04 -4.31 -5.36 -5.01 -5.62 0.74", "O 88 (In3Ga, was In2Ga) 3.04 4.44 4.09 3.79 4.28 0.70", "O 80 (In2Zn) 3.06 4.39 4.16 3.76 4.43 0.52", "O 106 (InGaZn) 3.13 4.63 4.60 4.26 4.83 0.51", "O 91 (In3) 3.14 3.45 3.99 3.60 4.26 0.53", "O 89 (InGa2) 3.15 -5.42 -4.77 -4.49 -5.01 0.96", "O 77 (In2GaZn) 3.25 -2.00 -3.71 -3.54 -3.84 0.74", "O 155 (In2GaZn) 3.33 -0.89 1.30 1.31 -1.29 0.84", "O 136 (In3Ga) 3.41 -1.39 1.83 1.71 1.94 0.46", "O 123 (In2Zn) 3.44 3.82 4.10 3.80 4.32 0.70", "Ga 53 (4 O) 3.54 -11.7 -11.1 -11.0 -11.8 0.54", "In 28 (5 O) 3.55 180 -134 -131 -143 0.74", "O 134 (InGa2) 3.60 5.70 5.97 5.60 6.21 0.24", "In 14 (6 O) 3.65 -112 -124 -124 -132 0.78", "In 1 (6 O) 3.75 116 141 140 148 0.93", "Ga 48 (4 O) 3.77 18.4 19.0 19.2 19.7 0.70", "O 131 (In2Ga2) 3.92 -2.52 -2.61 -2.57 -2.62 0.53", "Ga 44 (5 O) 3.97 12.8 -9.4 -9.5 9.7 0.97"]}, "run_times": ["r²SCAN ground state, with core levels and field gradients, in VASP, 2 runs (171 atoms): 487 to 757 s each on 16 vCPUs (AMD EPYC).", "LAK ground state, with core levels and field gradients, in VASP (171 atoms): 784 s on 16 vCPUs (AMD EPYC).", "HSE06 ground state, with core levels and field gradients, in VASP (171 atoms): 3,105 s on 16 vCPUs (Intel Xeon)."]}